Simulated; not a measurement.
{"formula": "Cu4O3", "space_group": "I4_1/amd", "property": "Raman spectrum", "method": {"name": "harmonic modes at Γ, from force constants by displacements in r²SCAN", "program": "The DFT code, with our own scripts for the modes and their symmetries", "known_error": "In our tests on 11 magnets with a gap, ten of them with a U, half of 62 measured Raman lines were met within 1.2%, and nine in ten within 3.8%."}, "notes": ["The magnetic order has less symmetry than the atoms, and the modes are averaged over its domains, so any splitting that it causes is left out.", "Scattering by magnons is left out.", "The remaining notes are on the crystal's structure and ground state.", "r²SCAN binds monovalent Cu in oxides too weakly against divalent Cu and the metal, by about 0.1 eV for each Cu atom in our test against measurement. So it makes Cu₂O unstable against CuO and Cu, though the real one is stable.", "r²SCAN can choose the wrong magnetic order, or give one to a crystal that really has none."], "caution": "The crystal's structure or ground state is in some doubt; see the notes after the results.", "values": {"lines_allowed_by_symmetry": 6, "strongest_line_cm-1": null, "strongest_line_percent_of_area": null, "strongest_line_efficiency_1e-9_per_cm_per_sr": null, "total_efficiency_1e-9_per_cm_per_sr": null, "lines": [{"frequency_cm-1": 311, "symmetry": "Eg", "kinetic_energy_and_motion": "O 100%; stretches Cu–O"}, {"frequency_cm-1": 449, "symmetry": "B1g", "kinetic_energy_and_motion": "O 100%; stretches Cu–O"}, {"frequency_cm-1": 474, "symmetry": "Eg", "kinetic_energy_and_motion": "O 100%; stretches Cu–O"}, {"frequency_cm-1": 526, "symmetry": "A1g", "kinetic_energy_and_motion": "O 100%; stretches Cu–O"}, {"frequency_cm-1": 530, "symmetry": "Eg", "kinetic_energy_and_motion": "O 100%; stretches Cu–O"}, {"frequency_cm-1": 624, "symmetry": "B1g", "kinetic_energy_and_motion": "O 100%; stretches Cu–O"}], "optical_modes_by_where_symmetry_allows_them": {"Raman": "A1g + 2B1g + 3Eg", "infrared": "5A2u + 8Eu", "neither Raman nor infrared": "2A1u + 2B1u + 5B2u"}}, "structure": {"origin_choice": 2, "cell": {"a": 5.799, "c": 9.846}, "sites": [["Cu", "8c", 0, 0, 0], ["Cu", "8d", 0, 0, 0.5], ["O", "4a", 0, 0.75, 0.125], ["O", "8e", 0, 0.25, 0.1366]], "relaxed_in": "r²SCAN", "starting_structure": "a measured one from the Crystallography Open Database"}, "ground_state": {"method": "r²SCAN", "program": "dft", "energy_above_hull_meV_per_atom": 13, "magnetic_order": "antiferromagnetic"}, "notes_on_the_results": {"notes": ["The lines' areas aren't calculated. The DFT code gives a magnet's only in a GGA, and in PBEsol without a U this one has no gap, or almost none.", "A separate calculation of its harmonic spectrum, by frozen waves, found no imaginary mode at its own wavevectors.", "The remaining notes are on the crystal's structure and ground state.", "In its magnetic order, a distortion strains the crystal by up to 0.4% and shifts atoms by up to 0.02 Å, which is averaged out in the structure that is given.", "Without a U, the gap in r²SCAN of a compound with moments on an open d shell can be several times too narrow."]}, "run_times": {"this_property": ["r²SCAN finite-difference Γ-point phonons with their ground state (28 atoms, 128 k-points, spin-polarised): 63 min on 16 vCPUs (AMD EPYC).", "PBEsol single point (28 atoms, 32 k-points, spin-polarised): 26 s on 4 vCPUs (AMD EPYC).", "Together these used 17 vCPU-hours."]}}